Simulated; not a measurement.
{"material": "amorphous Sc₀.₇La₀.₃O₁.₅ on GaN", "family": "amorphous insulators on GaN and silicon carbide", "design": {"channel": "GaN", "host": "Sc", "guest": "La", "share": 0.3, "nitrogen": 0}, "what": "one cell of amorphous Sc₀.₇La₀.₃O₁.₅", "formula": "La12Sc28O60", "method": "Quenched from the melt with the learned potential PET-MAD, which also gave the vibrations, and relaxed with its cell in r²SCAN (our DFT code). The gap with vibrations is from one snapshot, so its difference from the gap at rest is noisy. A gap is at Γ. It passes over one filled level for every 20 anions, and up to as many empty ones that are spread over fewer than ten atoms. The optical permittivity is from r²SCAN in VASP.", "check_against_measurements": {"summary": "Barriers for holes were compared with 18 photoemission values from three groups, mostly of simple oxides on GaN. A change of insulator within one group's values was 0.63 eV off, against 1.03 eV for predicting no change, but among the metal oxides alone it was hardly better than predicting no change. Barriers for electrons failed the same check (1.6 eV off, no better than no change), and oxynitrides, the interface's own dipole and the other properties are unchecked.", "properties": {"barrier for holes": {"bar": "missed, with an error in a change of 0.63 eV, where 0.5 was allowed and predicting no change gives 1.03", "least_change_taken_as_resolved": "0.65 eV"}}, "failed": {"barrier for electrons": "an error in a change of 1.63 eV, against a bar of 0.50 and 1.60 for predicting no change"}}, "known_limit": "Against 12 measured cases on GaN and SiC, ten of this method's conduction edges were within about 0.8 eV, as often high as low. MgO's was about 3 eV too low, and that of an oxide of Al and Ti 1.5 eV too high. So a change in the barrier for electrons between insulators was no better than predicting none.", "caveats": ["By our own rule, a cell is partly crystallised if its cations' strongest Bragg peak is over half a perfect crystal's. Glassy ones have 0.15 to 0.4 of it, and some lie between.", "The hybrid's gaps of these glasses can miss those of real films by about 2 eV either way. Silica's is 9.9 eV against a measured 8.9 (Afanas'ev and Stesmans, 2000), and MgO's barriers on GaN are 2.3 eV for holes and 0.1 for electrons, against a measured 1.2 and 2.8 (Supardan and colleagues, 2019)."], "quench_ps": 14.1, "partly_crystallised": false, "gap_ev": {"r2scan": 4.107, "hse06": 5.154, "dielectric_dependent_pbe0": 5.802, "dielectric_dependent_pbe0_with_vibrations": 5.716}, "cations": {"La": {"anions_around": 6.917, "median_bond_angstrom": 2.471}, "Sc": {"anions_around": 5.5, "median_bond_angstrom": 2.089}}, "largest_force_left_ev_angstrom": 0.019, "structure_from_learned_potential": {"lattice_angstrom": [[11.269, 0.0, 0.0], [0.0, 11.269, 0.0], [0.0, 0.0, 11.269]], "sites_fractional": [["La", 0.6278, 0.3061, 0.5107], ["O", 0.0015, 0.9706, 0.9132], ["O", 0.539, 0.5661, 0.8702], ["Sc", 0.9445, 0.4705, 0.5227], ["La", 0.7634, 0.5131, 0.7812], ["Sc", 0.5384, 0.7317, 0.8206], ["Sc", 0.953, 0.619, 0.9985], ["Sc", 0.0735, 0.5982, 0.7394], ["O", 0.9466, 0.7903, 0.0702], ["O", 0.6647, 0.7459, 0.4377], ["O", 0.3738, 0.8334, 0.4941], ["Sc", 0.6167, 0.5675, 0.0423], ["O", 0.9329, 0.3047, 0.6284], ["Sc", 0.6456, 0.0134, 0.7253], ["O", 0.226, 0.4291, 0.037], ["Sc", 0.3629, 0.2034, 0.7266], ["Sc", 0.2496, 0.0739, 0.1382], ["O", 0.3833, 0.1949, 0.1925], ["La", 0.1318, 0.5476, 0.2317], ["Sc", 0.2751, 0.8364, 0.3408], ["O", 0.6282, 0.7573, 0.0757], ["O", 0.1133, 0.4731, 0.6049], ["Sc", 0.1069, 0.8313, 0.9722], ["O", 0.3935, 0.7622, 0.9576], ["Sc", 0.112, 0.0974, 0.8581], ["La", 0.4123, 0.4955, 0.6953], ["O", 0.2369, 0.5368, 0.8164], ["O", 0.6144, 0.3862, 0.7044], ["Sc", 0.4328, 0.0032, 0.5038], ["La", 0.8072, 0.4649, 0.2796], ["La", 0.7878, 0.878, 0.9647], ["O", 0.2585, 0.115, 0.9627], ["Sc", 0.4625, 0.7997, 0.1218], ["O", 0.5787, 0.9293, 0.5833], ["La", 0.3389, 0.2802, 0.38], ["La", 0.39, 0.9671, 0.8918], ["O", 0.9027, 0.5889, 0.6579], ["Sc", 0.8643, 0.1595, 0.7115], ["O", 0.2012, 0.9013, 0.8141], ["O", 0.5269, 0.3769, 0.3434], ["Sc", 0.1302, 0.3782, 0.8995], ["O", 0.9214, 0.6268, 0.4253], ["O", 0.0971, 0.1449, 0.2048], ["O", 0.9494, 0.5145, 0.1395], ["O", 0.1309, 0.7322, 0.3249], ["Sc", 0.4923, 0.0527, 0.2472], ["Sc", 0.4651, 0.5451, 0.3133], ["O", 0.3401, 0.0096, 0.3325], ["O", 0.4235, 0.9741, 0.0957], ["O", 0.0108, 0.4035, 0.3655], ["O", 0.0181, 0.2342, 0.923], ["O", 0.8157, 0.9658, 0.7652], ["Sc", 0.6904, 0.7618, 0.2579], ["O", 0.3978, 0.3014, 0.5862], ["O", 0.3057, 0.4554, 0.2959], ["Sc", 0.3009, 0.6002, 0.9737], ["La", 0.4125, 0.3485, 0.0643], ["O", 0.1756, 0.9126, 0.1236], ["O", 0.1218, 0.7373, 0.6328], ["O", 0.6348, 0.3699, 0.0059], ["O", 0.5898, 0.9083, 0.2686], ["O", 0.5947, 0.8982, 0.8558], ["O", 0.3307, 0.0333, 0.6469], ["O", 0.1433, 0.208, 0.4688], ["O", 0.9395, 0.0714, 0.4003], ["O", 0.8208, 0.0322, 0.0909], ["Sc", 0.5955, 0.285, 0.8466], ["O", 0.5431, 0.1184, 0.4118], ["La", 0.7396, 0.9761, 0.4398], ["La", 0.846, 0.224, 0.0374], ["O", 0.7668, 0.4555, 0.4877], ["Sc", 0.2625, 0.8448, 0.6465], ["O", 0.9947, 0.4896, 0.8698], ["Sc", 0.9985, 0.2304, 0.3241], ["O", 0.4407, 0.551, 0.0955], ["O", 0.0282, 0.0669, 0.6841], ["O", 0.4164, 0.3302, 0.8486], ["Sc", 0.793, 0.6874, 0.5451], ["O", 0.8343, 0.8501, 0.3035], ["O", 0.1482, 0.6609, 0.0321], ["Sc", 0.9745, 0.8846, 0.7364], ["O", 0.6559, 0.6796, 0.6778], ["O", 0.7328, 0.1286, 0.5992], ["O", 0.1526, 0.9059, 0.4796], ["O", 0.5171, 0.1256, 0.7898], ["Sc", 0.5208, 0.736, 0.5461], ["O", 0.4079, 0.7377, 0.7032], ["O", 0.7766, 0.6117, 0.9569], ["La", 0.9792, 0.9486, 0.2059], ["O", 0.4647, 0.5748, 0.4974], ["O", 0.1919, 0.2546, 0.7643], ["Sc", 0.1082, 0.3019, 0.6176], ["O", 0.8446, 0.2657, 0.2417], ["O", 0.8964, 0.8395, 0.5639], ["O", 0.7563, 0.2008, 0.8454], ["Sc", 0.0375, 0.7566, 0.4741], ["O", 0.6427, 0.5832, 0.2311], ["O", 0.9919, 0.7394, 0.8415], ["Sc", 0.0726, 0.0521, 0.5116], ["O", 0.3902, 0.7243, 0.2641]]}, "structure_after_r2scan": {"lattice_angstrom": [[10.875, -0.018, -0.075], [-0.018, 11.34, -0.232], [-0.075, -0.232, 11.43]], "sites_fractional": [["La", 0.6521, 0.2961, 0.52], ["O", 0.0278, 0.9959, 0.9838], ["O", 0.5029, 0.5689, 0.8733], ["Sc", 0.9606, 0.474, 0.518], ["La", 0.7837, 0.4891, 0.7755], ["Sc", 0.537, 0.7228, 0.809], ["Sc", 0.9523, 0.6195, 0.9994], ["Sc", 0.0756, 0.6146, 0.7344], ["O", 0.9465, 0.7873, 0.0768], ["O", 0.6479, 0.7228, 0.4296], ["O", 0.3469, 0.8428, 0.4969], ["Sc", 0.6121, 0.5671, 0.0365], ["O", 0.9577, 0.3076, 0.6233], ["Sc", 0.655, 0.011, 0.7271], ["O", 0.2139, 0.4278, 0.0261], ["Sc", 0.3621, 0.2036, 0.7314], ["Sc", 0.2609, 0.0646, 0.1486], ["O", 0.4046, 0.1882, 0.1932], ["La", 0.1365, 0.5359, 0.2197], ["Sc", 0.2607, 0.8356, 0.3296], ["O", 0.625, 0.7588, 0.0866], ["O", 0.1304, 0.4896, 0.5976], ["Sc", 0.1149, 0.8323, 0.9816], ["O", 0.3763, 0.767, 0.9541], ["Sc", 0.1219, 0.0846, 0.8695], ["La", 0.4077, 0.4988, 0.6801], ["O", 0.2314, 0.5309, 0.8069], ["O", 0.5989, 0.3819, 0.7011], ["Sc", 0.4263, 0.0043, 0.5027], ["La", 0.8006, 0.456, 0.2781], ["La", 0.786, 0.8639, 0.9657], ["O", 0.2718, 0.1182, 0.9757], ["Sc", 0.4474, 0.7793, 0.1199], ["O", 0.5737, 0.9277, 0.5828], ["La", 0.3584, 0.2771, 0.3772], ["La", 0.4072, 0.9694, 0.9064], ["O", 0.908, 0.5925, 0.6563], ["Sc", 0.8911, 0.178, 0.7255], ["O", 0.2035, 0.9135, 0.8294], ["O", 0.5518, 0.3853, 0.36], ["Sc", 0.1267, 0.3794, 0.881], ["O", 0.907, 0.6158, 0.4196], ["O", 0.1061, 0.1441, 0.2054], ["O", 0.9366, 0.5179, 0.1339], ["O", 0.1368, 0.7031, 0.3348], ["Sc", 0.5099, 0.0466, 0.253], ["Sc", 0.4729, 0.5479, 0.3156], ["O", 0.3466, 0.0103, 0.3313], ["O", 0.4382, 0.962, 0.106], ["O", 0.0196, 0.4054, 0.3599], ["O", 0.0111, 0.2287, 0.8949], ["O", 0.8262, 0.9863, 0.7967], ["Sc", 0.6973, 0.7586, 0.2633], ["O", 0.3553, 0.3064, 0.5925], ["O", 0.3238, 0.4381, 0.2699], ["Sc", 0.3087, 0.5957, 0.9591], ["La", 0.4008, 0.3458, 0.07], ["O", 0.1934, 0.8951, 0.1531], ["O", 0.1008, 0.77, 0.6255], ["O", 0.6163, 0.3824, 0.0127], ["O", 0.6189, 0.9173, 0.2954], ["O", 0.5991, 0.8874, 0.8452], ["O", 0.323, 0.0368, 0.6457], ["O", 0.1522, 0.2087, 0.459], ["O", 0.9271, 0.0929, 0.4055], ["O", 0.7974, 0.0193, 0.0975], ["Sc", 0.5916, 0.2955, 0.8513], ["O", 0.5398, 0.1287, 0.4236], ["La", 0.7481, 0.9699, 0.4546], ["La", 0.86, 0.1944, 0.0314], ["O", 0.771, 0.459, 0.5072], ["Sc", 0.2593, 0.8559, 0.6593], ["O", 0.9916, 0.4988, 0.8585], ["Sc", 0.0056, 0.232, 0.3223], ["O", 0.4313, 0.5704, 0.0955], ["O", 0.0305, 0.0441, 0.6809], ["O", 0.4074, 0.3266, 0.856], ["Sc", 0.7705, 0.6588, 0.5426], ["O", 0.8606, 0.8318, 0.326], ["O", 0.1464, 0.659, 0.0248], ["Sc", 0.9615, 0.876, 0.7163], ["O", 0.6318, 0.6602, 0.6674], ["O", 0.7469, 0.1254, 0.6174], ["O", 0.1057, 0.9196, 0.4136], ["O", 0.5303, 0.1263, 0.799], ["Sc", 0.4984, 0.7386, 0.536], ["O", 0.3954, 0.7428, 0.6993], ["O", 0.7666, 0.619, 0.9372], ["La", 0.9802, 0.9525, 0.2095], ["O", 0.4365, 0.5785, 0.4905], ["O", 0.1875, 0.2469, 0.7571], ["Sc", 0.1474, 0.3166, 0.6039], ["O", 0.8542, 0.2642, 0.224], ["O", 0.8615, 0.8279, 0.5718], ["O", 0.7758, 0.2644, 0.8398], ["Sc", 0.0058, 0.765, 0.4427], ["O", 0.6458, 0.5799, 0.2218], ["O", 0.992, 0.7571, 0.8449], ["Sc", 0.0719, 0.0606, 0.5077], ["O", 0.4038, 0.7286, 0.2791]]}, "run_times": ["r²SCAN and HSE06 on the channel's crystal in our DFT code (4 atoms): 11 s on 16 vCPUs (Intel Xeon).", "melt, quench and vibrations of the glass with PET-MAD, 6 runs (100 atoms): 1,862 to 2,457 s each on 4 vCPUs (AMD EPYC).", "r²SCAN relaxation of the glass in our DFT code, 6 runs (100 atoms): 125 to 607 s each on 16 vCPUs (AMD EPYC, Intel Xeon).", "levels of the glass in our DFT code, once with HSE06 and twice with dielectric-dependent PBE0, 6 runs (100 atoms): 281 to 528 s each on 16 vCPUs (AMD EPYC).", "melt and quench of the insulator on the channel with PET-MAD, 10 runs (277 atoms): 1,142 to 1,616 s each on 16 vCPUs (AMD EPYC).", "r²SCAN relaxation of the stack in our DFT code, 10 runs (367 atoms): 373 to 1,009 s each on 16 vCPUs (AMD EPYC, Intel Xeon)."]}